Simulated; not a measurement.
{"formula": "K2U2SnTe6", "space_group": "C2/m", "property": "effective masses", "method": {"name": "r²SCAN+rVV10 without spin–orbit coupling or phonons, as the bare bands' conductivity masses, averaged over each edge's carriers at 300 K", "program": "The DFT code and BoltzTraP2 26.3.1", "known_error": "We have no test on magnets or on bands as narrow as its holes', whose masses depend strongly on the functional, and whose real carriers often hop as small polarons."}, "notes": ["A carrier's mass is the harmonic mean over directions.", "The distance to the next band is the least at one k-point, among the states within 0.1 eV of the edge.", "The moments are held in their order, which a real crystal may have lost at 300 K. Another order, even of nearly the same energy, can halve or double a heavy mass.", "Values are capped at 50 mₑ. A heavier mass is only rough, and the interpolation's noise can make it far too light.", "In reality an actinide's 5f bands are much changed by spin–orbit coupling and by correlation, which are left out, so the figures for any edge that is made of them are only a rough guide.", "The remaining notes are on the crystal's structure and ground state.", "A partly filled 5f shell has several states in r²SCAN, and a calculation can end in one that is up to 0.1 eV per atom above the lowest, with another gap and another ranking of the magnetic orders.", "The ground state's moments on uranium are the spins alone, without the orbital moments that spin–orbit coupling brings. The real moments on uranium, and their order, may be quite different, or they may vanish.", "r²SCAN+rVV10 can choose the wrong magnetic order, or give one to a crystal that really has none."], "caution": "Some of these results are doubtful; see the notes after them.", "structure": {"cell": {"a": 7.737, "b": 13.504, "c": 8.498, "beta": 107.04}, "sites": [["K", "4g", 0, 0.1619, 0], ["U", "4h", 0, 0.3326, 0.5], ["Sn", "2c", 0, 0, 0.5], ["Te", "4i", 0.2801, 0, 0.2871], ["Te", "8j", 0.2412, 0.1706, 0.7104]], "relaxed_in": "r²SCAN+rVV10", "starting_structure": "a calculated one from the Alexandria database"}, "values": {"electron_mass_mₑ": 2.9, "electron_masses_by_direction_mₑ": {"along a": 0.98, "along b": "over 50", "normal to the ab plane": "over 50"}, "electron_density_of_states_mass_mₑ": 8.6, "effective_density_of_conduction_states_at_300_K_per_cm3": 6.4e+20, "distance_to_the_next_conduction_band_of_its_spin_eV": 0.0, "hole_mass_mₑ": 11, "hole_masses_by_direction_mₑ": {"along a": 3.9, "along b": "over 50", "normal to the ab plane": "over 50"}, "hole_density_of_states_mass_mₑ": 14, "effective_density_of_valence_states_at_300_K_per_cm3": 1.3e+21, "distance_to_the_next_valence_band_of_its_spin_eV": 0.0}, "ground_state": {"method": "r²SCAN+rVV10", "program": "dft", "energy_above_hull_meV_per_atom": 29, "magnetic_order": "antiferromagnetic"}, "notes_on_the_results": {"notes": ["Electrons: 0.98 mₑ along a, 91 along b and 110 normal to the ab plane, with a harmonic mean of 2.87. Their density-of-states mass, with all bands and valleys, is 8.63 mₑ. At the edge's own wavevector, the next band of its spin lies 0.03 eV higher. Among the states within 0.1 eV of the edge, that vertical distance falls to zero.", "Holes: 3.94 mₑ along a, 80 along b and 760 normal to the ab plane, with a harmonic mean of 11.2. Their density-of-states mass, with all bands and valleys, is 13.9 mₑ. At the edge's own wavevector, the next band of its spin lies 0.02 eV lower. Among the states within 0.1 eV of the edge, that vertical distance falls to zero.", "HSE06 puts a band edge in another valley, so the masses may differ from these.", "The gap of these bands, 0.42 eV, is well under HSE06's, 1.39, so their edges may be other states than the real ones, or have other shapes.", "The magnetic cell is twice as large as the crystal's primitive cell. That folds the bands, so the next band can be the same one, brought from another wavevector.", "A check of the slopes at some points suggests that the interpolation makes the electrons about 8% too heavy.", "The remaining notes are on the crystal's structure and ground state.", "The ground state's band edges weren't searched for again with spin–orbit coupling, so its gap with that may be too wide.", "In r²SCAN+rVV10, a gap as narrow as this crystal's is often half the real one, or less."]}, "run_times": {"this_property": ["r²SCAN+rVV10 single point with band energies, 7 runs (22 atoms, 48 k-points, spin-polarised): from 21 s (bands at 2 k-points) to 5.9 min (bands at 320 k-points) on 16 vCPUs, summing to 19 min.", "BoltzTraP2, band interpolation and Boltzmann transport (22 atoms, 18 bands, 724 irreducible k-points): 25 s on 4 vCPUs (AMD EPYC).", "Together these used 5.0 vCPU-hours."]}}